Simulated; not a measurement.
{"formula": "Sr2GaTaO6", "space_group": "Fm-3m", "property": "band gap under pressure", "method": {"name": "r²SCAN, from cells of slightly less and more volume with the shape and atoms relaxed, at 0 K", "program": "dft", "known_error": "In our tests of r²SCAN on nine mostly stiff crystals without moments, the gap's dE/d ln V was on average 1.0 eV from the measured one and its dE/dP 7 meV per GPa, though a soft crystal's error per GPa can be many times that."}, "notes": ["The slopes leave out spin–orbit coupling, which can change them.", "The remaining notes are on the crystal's structure and ground state.", "A measured crystal that otherwise matches it is reported with a distortion to a lower symmetry, which the calculated one lacks.", "In a wide-gap oxide of Ti, V, Nb, Ta, Mo or W, the gap in r²SCAN is typically 0 to 15% below the measured edge of absorption, by our tests.", "With spin–orbit coupling a gap in r²SCAN is usually too narrow, so it needn't be nearer the real one than the gap without."], "structure": {"cell": {"a": 7.892}, "sites": [["Sr", "8c", 0.25, 0.25, 0.25], ["Ga", "4a", 0, 0, 0], ["Ta", "4b", 0.5, 0.5, 0.5], ["O", "24e", 0.2498, 0, 0]], "relaxed_in": "r²SCAN", "starting_structure": "a calculated one from the Open Quantum Materials Database"}, "values": {"gap_slope_with_pressure_meV_per_GPa": 13.2, "gap_slope_with_log_volume_eV": -2.42, "least_direct_gap_slope_with_log_volume_eV": -2.42, "hydrostatic_bulk_modulus_GPa": 183}, "ground_state": {"method": "r²SCAN", "program": "dft", "energy_above_hull_meV_per_atom": 0, "band_gap_eV": 4.51, "band_gap_with_spin_orbit_eV": 4.4, "magnetic_order": "none"}, "notes_on_the_results": {"notes": ["With 2% less and more volume (steps of 0.02 in ln V), and the shape and atoms relaxed, the pressure changes by +3.83 and −3.50 GPa, which is a bulk modulus of 183 GPa.", "The r²SCAN gap changes by +49 meV when squeezed and by −48 meV when stretched, so dE/d ln V is −2.42 eV and dE/dP is 13.2 meV per GPa.", "The gap stays direct, so the least direct gap has nearly the same slope."]}, "run_times": {"this_property": ["r²SCAN relaxation in a fixed cell, 3 runs (10 atoms, 7×7×7 k-mesh): from 8 s (1 step) to 13 s (3 steps) on 4 vCPUs (AMD EPYC), summing to 32 s.", "r²SCAN single point with band energies, 3 runs (10 atoms, 4×4×4 k-mesh): from 5 s (bands at 20 k-points) to 7 s (bands at 22 k-points) on 4 vCPUs (AMD EPYC), summing to 18 s.", "Together these used 3.3 vCPU-minutes."]}}